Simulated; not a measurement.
{"formula": "NiP4O11", "space_group": "P2_1/c", "property": "band gap", "method": {"name": "HSE06, without phonons or spin–orbit coupling", "program": "dft", "known_error": "In our tests on 44 magnetic insulators of 3d metals, HSE06 missed the measured gap, mostly an edge of absorption, by 0.7 eV on average, and was usually too wide."}, "notes": ["Excitations within a partly filled d shell can absorb light far below this gap.", "Coordinates of k are in the reciprocal axes of the conventional cell.", "The remaining notes are on the crystal's structure and ground state.", "A crystal with this formula and space group has been made, but this one began from another, predicted structure, and needn't have the same arrangement of atoms.", "r²SCAN+U can choose the wrong magnetic order, or give one to a crystal that really has none."], "caution": "The crystal's structure or ground state is in some doubt; see the notes after the results.", "structure": {"cell": {"a": 5.301, "b": 22.273, "c": 7.4, "beta": 110.57}, "sites": [["Ni", "4e", 0.0048, 0.1145, 0.3694], ["P", "4e", 0.3041, 0.0718, 0.8084], ["P", "4e", 0.3191, 0.6782, 0.5524], ["P", "4e", 0.3906, 0.6952, 0.9683], ["P", "4e", 0.3989, 0.036, 0.2066], ["O", "4e", 0.0664, 0.0759, 0.6333], ["O", "4e", 0.0802, 0.6549, 0.3999], ["O", "4e", 0.1812, 0.6838, 0.0525], ["O", "4e", 0.2124, 0.0451, 0.311], ["O", "4e", 0.2262, 0.0452, 0.9767], ["O", "4e", 0.2469, 0.6936, 0.7341], ["O", "4e", 0.3415, 0.5669, 0.2513], ["O", "4e", 0.3556, 0.1618, 0.4801], ["O", "4e", 0.4276, 0.1356, 0.8812], ["O", "4e", 0.4471, 0.5364, 0.7049], ["O", "4e", 0.4621, 0.7337, 0.4999]], "relaxed_in": "r²SCAN+U (U = 2.4 eV on Ni)", "starting_structure": "a calculated one from the Materials Project"}, "values": {"band_gap_eV": 6.03, "gap_type": "direct", "valence_top_at": "zone-boundary point k = (0.5, 0, 0)", "conduction_bottom_at": "zone-boundary point k = (0.5, 0, 0)", "least_direct_gap_eV": 6.03, "sizes_of_the_largest_moments_within_atomic_spheres_μB": {"Ni": 1.77}}, "ground_state": {"method": "r²SCAN+U", "program": "dft", "energy_above_hull_meV_per_atom": 0, "band_gap_eV": 4.94, "magnetic_order": "ferromagnetic", "kind_of_order_is_decided_in_this_method": false}, "notes_on_the_results": {"notes": ["Both edges belong to the minority spin.", "The remaining notes are on the crystal's structure and ground state.", "The magnetic order is undecided, since the lowest states are too close to rank with confidence."]}, "run_times": {"this_property": ["HSE06 single point with band energies (64 atoms, 10 k-points, bands at 7 k-points, spin-polarised): 2.2 min on 32 vCPUs (Intel Xeon)."]}}